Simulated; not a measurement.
{"formula": "LiYF4", "space_group": "I4_1/a", "property": "an insulator's quasiparticle gap, as photoemission measures it", "method": {"name": "G₀W₀, starting from the crystal as relaxed in r²SCAN", "program": "dft", "settings": {"start": "HSE06"}, "as_run": ["G₀W₀ from HSE06, by the DFT code, on the structure that r²SCAN relaxed in the DFT code, with the screening's full dependence on frequency and without spin–orbit coupling or phonons."], "by_quantity": ["band gap, least direct gap: G₀W₀ from HSE06"], "in_general": "One step of many-body perturbation theory corrects a starting functional's band edges for screened exchange and correlation. Excitons, phonons and spin–orbit coupling, which usually lower absorption edges, are left out. Started from r²SCAN it averaged 0.1 eV above 24 simple solids' measured gaps, and started from HSE06 0.3, scattering by 0.2. From r²SCAN, shallow filled d levels left gaps too narrow, by 1.4 eV in CuCl and 0.5 in ZnO, probably partly because our basis is incomplete. The DFT code calculates the quasiparticle levels. Our own scripts extrapolate them in plane waves and k-points, interpolate the corrections onto the crystal's denser bands, and for heavy atoms may estimate spin–orbit coupling from its effect in r²SCAN."}, "notes": ["G₀W₀ from HSE06, by the DFT code, on the structure that r²SCAN relaxed in the DFT code, with the screening's full dependence on frequency and without spin–orbit coupling or phonons."], "structure": {"origin_choice": 2, "cell": {"a": 5.158, "c": 10.728}, "sites": [["Li", "4a", 0, 0.25, 0.125], ["Y", "4b", 0, 0.25, 0.625], ["F", "16f", 0.1636, 0.0306, 0.7941]], "relaxed_in": "r²SCAN", "starting_structure": "a measured one from the Crystallography Open Database"}, "values": {"band_gap_by_G₀W₀_from_HSE06_in_eV": 13.1, "least_direct_gap_by_G₀W₀_from_HSE06_in_eV": 13.11, "excess_of_the_least_direct_gap_over_the_band_gap_by_G₀W₀_from_HSE06_in_eV": 0}, "notes_on_the_results": {"notes": ["Band gap by G₀W₀: 13.10 eV, direct, at Γ. Other k-points, in another valley or along a flat band, lie so near an edge in energy that whether the gap is direct is too close to tell. Taken at face value, the valence band is about as high at the zone-boundary point k = (0, 0, 1) as at Γ. In r²SCAN the valence-band top is at the zone-boundary point k = (0, 0, 1), where G₀W₀'s band is too near its own top to tell which is higher. Here k is in the reciprocal axes of the conventional cell.", "In HSE06, G₀W₀'s two edge states lie 10.33 eV apart. With bare exact exchange in place of HSE06's exchange and correlation they would lie 20.5 eV apart, so screening takes back 7.4 eV. The quasiparticles' weights Z are 0.83 at the top and 0.90 at the bottom.", "Convergence: 32 k-points, with the screening and the empty bands cut off at 100 eV, give an unconverged 12.33 eV. Extrapolating the mesh, from 16 and 32 points, changes that by −0.01 eV. Extrapolating the basis, by runs with harder PAW files and cutoffs of up to 260 eV on a coarser mesh, from r²SCAN, and by a remainder that is fitted to higher cutoffs in small cells, changes it by +0.78 eV. The numerical error is about ±0.15 eV, mostly from the basis.", "Spin–orbit coupling changes r²SCAN's gap by under 0.02 eV."], "on_the_method": {"caveats": ["The numerical error is about ±0.15 eV, mostly from the basis."], "uncertainty_of_the_calculation": {"band gap": "0.15 eV"}}}, "run_times": {"this_calculation": ["G₀W₀@HSE06 quasiparticle energies with their ground state, 2 runs (12 atoms, 366 bands, 100 eV screening cutoff): 4.2 min (16 k-points) and 8.2 min (32 k-points) on 4 vCPUs (AMD EPYC).", "G₀W₀@r²SCAN quasiparticle energies with their ground state, 3 runs (12 atoms, 2×2×2 k-mesh): from 60 s (366 bands, 100 eV screening cutoff) to 3.5 min (729 bands, 165 eV screening cutoff) on 4 vCPUs (AMD EPYC), summing to 6.2 min.", "G₀W₀@r²SCAN quasiparticle energies with their ground state (12 atoms, 2×2×2 k-mesh, 1,401 bands, 260 eV screening cutoff): 8.2 min on 16 vCPUs (AMD EPYC).", "r²SCAN single point with band energies (12 atoms, 75 k-points, bands at 4 k-points): 3 s on 4 vCPUs (AMD EPYC).", "r²SCAN+SOC single point with band energies (12 atoms, 75 k-points, with a search for the band edges over many further k-points): 50 s on 16 vCPUs (Intel Xeon).", "Together these used 3.6 vCPU-hours."]}}